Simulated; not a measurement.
{"formula": "RbV2AsO8", "space_group": "P-3", "property": "electric field gradients and quadrupole couplings", "method": {"name": "r²SCAN", "program": "dft", "known_error": "In our tests on 74 crystals, 83 quadrupole couplings of various elements lay typically 10% from the measured ones, and within 25% four times in five, though small ones can be far off."}, "notes": ["The gradients are for atoms at rest. Vzz is the tensor's principal value of largest size. A coupling is the size of eQVzz/h, for the isotope's tabulated quadrupole moment Q (Stone, IAEA, INDC(NDS)-0833, 2021). A site's number counts its element's sites in the structure's order.", "The remaining notes are on the crystal's structure and ground state.", "In a chromate or an alkali metal's vanadate, the gap in r²SCAN can be too wide, as four were by 15 to 23% in our tests."], "values": {"sites": {"Rb": {"Vzz_1e21_V_per_m2": 1.56, "asymmetry": 0.0, "isotope": "87Rb", "quadrupole_coupling_size_MHz": 5.02, "highest_NQR_line_MHz": 2.51}, "V": {"Vzz_1e21_V_per_m2": -1.74, "asymmetry": 0.0, "isotope": "51V", "quadrupole_coupling_size_MHz": 2.18, "highest_NQR_line_MHz": 0.468}, "As": {"Vzz_1e21_V_per_m2": 0.059, "asymmetry": 0.0, "Vzz_axis": "along c", "isotope": "75As", "quadrupole_coupling_size_MHz": 0.444, "highest_NQR_line_MHz": 0.222}, "O1": {"Vzz_1e21_V_per_m2": 0.9, "asymmetry": 0.0, "isotope": "17O", "quadrupole_coupling_size_MHz": 0.555, "highest_NQR_line_MHz": 0.167}, "O2": {"Vzz_1e21_V_per_m2": 10.3, "asymmetry": 0.4, "isotope": "17O", "quadrupole_coupling_size_MHz": 6.4, "highest_NQR_line_MHz": 1.86}}}, "structure": {"cell": {"a": 5.12, "c": 7.9}, "sites": [["Rb", "1a", 0, 0, 0], ["V", "2d", "1/3", "2/3", 0.301], ["As", "1b", 0, 0, 0.5], ["O", "2d", "1/3", "2/3", 0.097], ["O", "6g", 0.0502, 0.308, 0.364]], "relaxed_in": "r²SCAN", "starting_structure": "a calculated one from the Alexandria database"}, "ground_state": {"method": "r²SCAN", "program": "dft", "energy_above_hull_meV_per_atom": 11, "magnetic_order": "none"}, "notes_on_the_results": {"notes": ["By Löwdin's projections, As's p orbital along the axis of Vzz holds 0.65 electrons, and the two across it 0.65 each on average. These counts move charge from anions to cations, so they compare only between sites with like neighbours, and to about 0.03 electron. In our tests an imbalance of under 0.2 electron followed the gradient poorly."]}, "run_times": {"this_property": ["r²SCAN single point with electric field gradients (12 atoms, 288 k-points): 18 s on 4 vCPUs (Intel Xeon).", "r²SCAN single point (12 atoms, 288 k-points): 25 s on 4 vCPUs (Intel Xeon).", "Together these used 2.9 vCPU-minutes."]}}